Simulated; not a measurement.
{"formula": "La2GaAl3", "space_group": "Pmm2", "property": "Bader charges", "method": {"name": "r²SCAN, with Bader's analysis of the density", "program": "our DFT code", "known_error": "In our tests on over 100 crystals, our DFT code's and VASP's mean charges of an element differed by 0.01 e in the median, and by about 0.3 e at most, in perchlorates, where our DFT code's match a calculation with all the electrons."}, "notes": ["Sites are numbered by element in the order of the structure's list, and are given only where an element's atoms differ by 0.05 e or more.", "A Bader charge is not an oxidation state: in a salt it's usually smaller, and in an alloy it also counts how the atoms share the space.", "Our own script averages the atoms' charges, and gives any maximum of the density on a bond between two like atoms of a non-metal or metalloid to those atoms.", "Electrons between the atoms, as in an electride, count as an atom's unless the density has a maximum there."], "structure": {"cell": {"a": 4.408, "b": 4.498, "c": 7.637}, "sites": [["La", "1a", 0, 0, 0], ["La", "1c", 0.5, 0, 0.4923], ["Ga", "1b", 0, 0.5, 0.3294], ["Al", "1b", 0, 0.5, 0.6592], ["Al", "1d", 0.5, 0.5, 0.1658], ["Al", "1d", 0.5, 0.5, 0.8291]], "relaxed_in": "r²SCAN", "starting_structure": "a calculated one from the Alexandria database"}, "values": {"mean_charges_e": {"La": 1.41, "Ga": -1.96, "Al": -0.29}, "charges_of_unlike_sites_e": {"Al1": -0.29, "Al2": 0.1, "Al3": -0.67}, "mean_basin_volumes_Å3": {"La": 25.0, "Ga": 31.9, "Al": 23.2}}, "ground_state": {"method": "r²SCAN", "program": "our DFT code", "energy_above_hull_meV_per_atom": 15, "magnetic_order": "none"}, "run_times": {"this_property": ["Our DFT code, r²SCAN single point with Bader charges (6 atoms, 630 k-points): 25 s on 4 vCPUs (AMD EPYC)."]}}